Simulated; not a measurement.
{"formula": "Pd5Pt4In4", "space_group": "I4/m", "property": "optical response and colour of a metal", "method": {"name": "r²SCAN", "program": "dft", "known_error": "In our tests on 21 metals, its reflectance near 633 nm missed the measured one by 4 percentage points in the median, but by 19 to 28 in copper, TiN and AuAl₂, and in an earlier test by 38 in VN."}, "notes": ["The spectrum is that of independent particles, without local fields or spin–orbit coupling. The free electrons' damping isn't calculated, but taken as 0.1 eV. The transitions between bands are smeared by 0.1 eV, and their lifetimes, which would smooth peaks and dips, are left out.", "A reflectance is a flat surface's at normal incidence, and the colour is that of its mirror reflection in daylight. They and ε are means over polarisations. The film is free-standing and has that mean ε, and the sunlight is AM1.5G. The sphere is far smaller than the wavelength, and a value for a range is a mean over photon energy.", "The lowest plasmon is taken as the first energy at which ε₁ rises through zero with an ε₂ under 2, or under 5 if that zero is sharp."], "values": {"unscreened_plasma_energy_of_free_electrons_eV": 4.78, "least_unscreened_plasma_energy_over_polarisations_eV": 4.17, "polarisation_of_plasmon_and_onset": "across c", "lowest_plasmon_eV": null, "interband_onset_eV": null, "reflectance_percent": {"450 nm": 52, "550 nm": 56, "633 nm": 61, "650 nm": 62}, "permittivity_at_633_nm": {"ε1": -7.3, "ε2": 16}, "interband_ε2": {"0.5 eV": 77, "0.75 eV": 47, "1 eV": 33, "1.25 eV": 28, "1.5 eV": 23, "2 eV": 15, "3 eV": 9.9, "5 eV": 6.9}, "plasmonic_quality_−ε1/ε2_at_633_nm": 0.45, "colour_CIELAB": {"L*": 80, "a*": 2, "b*": 5, "C*": 5}, "sunlight_absorbed_by_an_opaque_piece_percent": 36, "daylight_through_a_10_nm_film_percent": 29, "width_of_hyperbolic_range_eV": 0.0, "absorption_of_a_small_sphere_in_water_um2_per_um3": {"400 to 700 nm": 21, "700 to 1350 nm": 4.9}, "mean_interband_ε2_from_800_to_2500_nm": 38}, "structure": {"cell": {"a": 10.198, "c": 4.109}, "sites": [["Pd", "2a", 0, 0, 0], ["Pd", "8h", 0.3083, 0.4423, 0], ["Pt", "8h", 0.0864, 0.6096, 0], ["In", "8h", 0.1333, 0.2303, 0]], "relaxed_in": "r²SCAN", "starting_structure": "a calculated one from the Alexandria database"}, "ground_state": {"method": "r²SCAN", "program": "dft", "energy_above_hull_meV_per_atom": 49, "magnetic_order": "none"}, "notes_on_the_results": {"notes": ["The free electrons' plasma energy is 4.78 eV (5.1 across c and 4.2 along c). The plasmon is given for light polarised across c, where the crystal conducts best. That polarisation's ε₁ first rises through zero at 4.21 eV, but with an ε₂ of 7.0 that is too damped to count as a plasmon. That polarisation has no plasmon up to 24 eV.", "For light polarised across c, the ε₂ of the transitions between bands is already over 1 at 0.3 eV, the lowest energy that is looked at, so no onset is given.", "The absorption of a small sphere of it in water has no strong, clear peak between 0.5 and 5 eV, but rises to 58 μm² per μm³ by 5 eV. The sphere's plasmon needs ε₁ near −3.5 and a small ε₂.", "From 6.68 eV to 7.07 eV, ε₁ is negative for one polarisation and positive for another, and that is the widest of several such stretches. But to count as hyperbolic it has to be larger in size than ε₂ in both, and no such range is 0.05 eV wide. Within that stretch it comes nearest at 6.84 eV, where ε is −0.46 + 5.4i across c and 0.16 + 5.3i along c."]}, "run_times": {"this_property": ["r²SCAN single point with independent-particle optics (13 atoms, 324 k-points, 162-point k-mesh for the optics, 219 bands, k·p interpolation between the k-points): 2.8 min on 4 vCPUs (Intel Xeon)."]}}